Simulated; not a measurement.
{"formula": "Sr3SnO", "space_group": "Pm-3m", "property": "surface energy and work function", "of": {"face": "(1 1 0)", "termination": "half a plane of Sr, with SrSnO at 1.81 Å beneath it as cut"}, "method": {"name": "r²SCAN+rVV10 on a slab", "program": "dft", "known_error": "In our r²SCAN tests, work functions were 0.2 eV too low on average and up to 0.7 (37 faces of 16 crystals), and five elements' mean surface energies within 21% of measurement; compounds' are untested."}, "notes": ["The surface stress is rough: in our test on one face of a metal, it went from 0.8 to 1.9 N/m with the mesh and the thickness.", "The cut leaves half of one plane on each side, and a face that ends in a whole plane can have very different values.", "The cut breaks 16.2 Sr–Sn (3.62 Å) and 5.4 Sr–O (2.56 Å) bonds per nm², for the two new faces together.", "The slab is bare and stoichiometric. A learned potential (PET-OMat) chose its cut and starting positions, from which r²SCAN+rVV10 relaxed it. A reconstruction may have been missed, and no other thickness was tried.", "The values leave out spin–orbit coupling."], "caution": "Some of these results are doubtful; see the notes after them.", "values": {"surface_energy_J_per_m2": 0.85, "work_function_eV": 1.83, "tensile_surface_stress_averaged_over_directions_N_per_m": 0.4, "outer_atoms_move_out_from_slab_middle_A": {"Sr": -0.39}}, "structure": {"cell": {"a": 5.122}, "sites": [["Sr", "3c", 0, 0.5, 0.5], ["Sn", "1a", 0, 0, 0], ["O", "1b", 0.5, 0.5, 0.5]], "relaxed_in": "r²SCAN+rVV10", "starting_structure": "a guess, made by putting other elements into a known structure and scaling its cell", "slab": {"atoms": 20, "thickness_A": 14.5, "surface_cell": {"a": 5.12, "b": 7.24, "gamma": 90.0}}}, "ground_state": {"method": "r²SCAN+rVV10", "program": "dft", "energy_above_hull_meV_per_atom": 0, "magnetic_order": "none"}, "notes_on_the_results": {"notes": ["Those differ slightly, which adds to the error of any difference between the runs, and can by itself fail a check.", "The remaining notes are on the crystal's structure and ground state.", "The crystal's relaxation began in space group Pnma with 20 atoms in the primitive cell, and ended within 0.03 Å of the higher symmetry of space group Pm-3m.", "The ground state's bands, in r²SCAN+rVV10, touch or overlap only slightly, and that functional can close a real gap."]}, "run_times": {"this_property": ["The learned potential PET-OMat, first guess at the structure, which DFT may not use (5 atoms): 7 s on 4 vCPUs (AMD EPYC).", "The learned potential PET-OMat, screening and relaxations of candidate slabs, 3 runs (at most 112 atoms): from 35 s (1 face) to 1.9 min (7 faces) on 16 vCPUs (AMD EPYC), summing to 3.6 min.", "r²SCAN+rVV10 relaxation in a fixed cell, 5 runs (cell with vacuum): from 23 s (15 atoms, 64 k-points, 4 steps) to 1.8 min (50 atoms, 15 k-points, 5 steps) on 16 vCPUs (Intel Xeon), summing to 4.9 min.", "r²SCAN+rVV10 single point, 6 runs: from 22 s (10 atoms, 858 k-points) to 1.7 min (50 atoms, 40 k-points, cell with vacuum) on 16 vCPUs (Intel Xeon), summing to 4.7 min.", "r²SCAN+rVV10 single point, 3 runs (5 atoms): from 18 s (1,573 k-points) to 45 s (1,584 k-points) on 4 vCPUs (Intel Xeon), summing to 1.7 min.", "r²SCAN+rVV10 single point (30 atoms, 66 k-points, cell with vacuum): 3.9 min on 16 vCPUs (Intel Xeon).", "r²SCAN+rVV10 single point with band energies (50 atoms, 40 k-points, bands at 14 k-points, cell with vacuum): 3.6 min on 16 vCPUs (Intel Xeon).", "Together these used 5.6 vCPU-hours.", "These runs were for 5 cuts of its faces together."]}}